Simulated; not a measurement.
{"formula": "CaZrS3", "space_group": "Pnma", "property": "band gap", "method": {"name": "HSE06, without phonons or spin–orbit coupling, but for the values that name the coupling", "program": "dft", "known_error": "In our tests on 150 semiconductors to which it gave 1 to 4 eV, HSE06 missed the measured gap by 0.3 eV on average, and was up to about 1 eV too narrow in ionic ones."}, "notes": ["HSE06's band edges were sought on its k-mesh, at points where the ground state's bands lie at or near their edges, and where its own levels pointed to a narrower gap. So a place that symmetry doesn't fix is usually taken from those bands, and is only rough.", "Coordinates of k are in the reciprocal axes of the conventional cell.", "The remaining notes are on the crystal's structure and ground state.", "A crystal with this formula and space group has been made, but this one began from another, predicted structure, and needn't have the same arrangement of atoms."], "values": {"band_gap_eV": 2.06, "gap_type": "indirect", "valence_top_at": "Γ", "conduction_bottom_at": "near k = (0.37, 0, 0)", "least_direct_gap_eV": 2.13, "least_direct_gap_at": "Γ", "band_gap_with_spin_orbit_eV": 2.04}, "structure": {"cell": {"a": 7.172, "b": 3.853, "c": 15.087}, "sites": [["Ca", "4c", 0.1246, 0.25, 0.2066], ["Zr", "4c", 0.2582, 0.25, 0.9553], ["S", "4c", 0.0147, 0.25, 0.4074], ["S", "4c", 0.1686, 0.25, 0.7924], ["S", "4c", 0.3747, 0.25, 0.556]], "relaxed_in": "r²SCAN", "starting_structure": "a calculated one from the Alexandria database"}, "ground_state": {"method": "r²SCAN", "program": "dft", "energy_above_hull_meV_per_atom": 41, "band_gap_eV": 1.54, "magnetic_order": "none"}, "notes_on_the_results": {"notes": ["The gap with spin–orbit coupling is HSE06's, less the 0.02 eV that the coupling takes from the gap in r²SCAN on this structure.", "The remaining notes are on the crystal's structure and ground state.", "Another structure of this formula, one from the Materials Project in space group Pnma too but with its atoms arranged differently, lies 13 meV per atom below the crystal."]}, "run_times": {"this_property": ["HSE06 single point with band energies (20 atoms, 24 k-points, bands at 4 k-points): 25 s on 16 vCPUs (AMD EPYC).", "r²SCAN+SOC single point with band energies (20 atoms, 24 k-points, with a search for the band edges over many further k-points): 26 s on 16 vCPUs (AMD EPYC).", "Together these used 14 vCPU-minutes.", "Of these, the runs added for a study of the band edges with spin–orbit coupling (methods run: r²SCAN+SOC) used 6.9 vCPU-minutes.", "A calculation may also rest on runs that weren't added for it."]}}